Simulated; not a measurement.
{"formula": "La6NiSb2", "space_group": "P-62m", "property": "relaxed structure and formation energy", "method": {"name": "r²SCAN+rVV10", "program": "dft", "known_error": "On compounds with a large volume per atom in our tests, it missed measured formation enthalpies by 0.06 eV per atom and volumes by 1.7% on average. Its competing phases and elements may have used any of our builds. Put on one zero, their energies agreed within 0.13 meV per atom in nine of ten, but about one magnetic run in fifty ended in another state."}, "notes": ["A learned potential took the relaxation's first steps, and DFT finished it. No distortion of lower symmetry was looked for, except any that an order of spins or orbitals brings, so the crystal may be unstable against one.", "The values with spin–orbit coupling rest on a further run, with no atom moved and the spins started along c. All the others leave it out.", "The hull is built from a list of measured and predicted phases of these elements, in the same method. Most of those were relaxed by a learned potential and then loosely by DFT, which in a few left the potential's cell as it was.", "In our tests the cohesive energies of 22 transition metals missed by 0.4 eV per atom on average, and a compound carries its elements' errors in proportion.", "The states at the Fermi level are averaged over about 0.1 eV.", "A label such as La1 counts that element's sites, in the structure's order.", "The formation energy is relative to double hcp La, ferromagnetic fcc Ni and rhombohedral Sb.", "Our list of phases has no other structure of this formula, so none was compared.", "r²SCAN+rVV10 can give a metal moments that are too large, or that the real one lacks, and can choose the wrong order."], "caution": "Some of these results are doubtful; see the notes after them.", "values": {"formation_energy_eV_per_atom": -0.757, "energy_above_hull_meV_per_atom": 38, "cohesive_energy_eV_per_atom": 4.74, "band_gap_eV": 0.0, "states_at_fermi_level_per_eV_per_atom": 0.83, "unenhanced_sommerfeld_coefficient_mJ_per_K2_per_mol_of_atoms": 1.95, "density_g_per_cm3": 6.83, "volume_Å3_per_atom": 30.67, "magnetic_order": "ferrimagnetic", "kind_of_order_is_decided_in_this_method": false, "net_moment_μB_per_formula_unit": 1.03, "formation_energy_with_spin_orbit_eV_per_atom": -0.76, "band_gap_with_spin_orbit_eV": 0.0, "states_at_fermi_level_with_spin_orbit_per_eV_per_atom": 0.84, "dimensions_of_bonding": 3, "is_polar": false, "nearest_neighbours_Å": {"La–Ni": 2.93, "La–Sb": 3.36}, "neighbours": {"La1": "4 Sb at 3.36 Å, 1 Ni at 3.62 Å and 6 La (2 at 3.69 and 4 at 3.79 Å)", "La2": "2 Ni at 2.93 Å (92° apart), 2 Sb at 3.41 Å and 8 La (2 at 3.53, 2 at 3.69 and 4 at 3.79 Å)", "Ni": "9 La (6 at 2.93 and 3 at 3.62 Å)", "Sb": "9 La (6 at 3.36 and 3 at 3.41 Å)"}, "lowest_mixture_of_other_formulas": [{"formula": "La2Sb", "space_group": "I4/mmm", "share_of_atoms": 0.5, "formation_energy_eV_per_atom": -1.091, "structure_is_from": "the Materials Project"}, {"formula": "La7Ni3", "space_group": "P6_3mc", "share_of_atoms": 0.278, "formation_energy_eV_per_atom": -0.19, "structure_is_from": "the Materials Project"}, {"formula": "La5NiSb2", "space_group": "Pnma", "share_of_atoms": 0.222, "formation_energy_eV_per_atom": -0.888, "structure_is_by_analogy": true}], "energy_above_that_mixture_meV_per_atom": 38}, "structure": {"cell": {"a": 8.695, "c": 4.217}, "sites": [["La", "3f", 0.4169, 0, 0], ["La", "3g", 0.7658, 0, 0.5], ["Ni", "1a", 0, 0, 0], ["Sb", "2d", "1/3", "2/3", 0.5]], "relaxed_in": "r²SCAN+rVV10", "before_relaxation": {"source": "a calculated one from the Alexandria database", "space_group": "P-62m", "cell": {"a": 8.747, "c": 4.178}, "sites": [["La", "3f", 0.4176, 0, 0], ["La", "3g", 0.7621, 0, 0.5], ["Ni", "1a", 0, 0, 0], ["Sb", "2d", "1/3", "2/3", 0.5]]}}, "notes_on_the_results": {"notes": ["The relaxed crystal is itself among the listed phases, one from Alexandria.", "The magnetic order is undecided, since the lowest states are too close to rank with confidence.", "In its magnetic order, a distortion strains the crystal by up to 0.4% and shifts atoms by up to 0.03 Å, which is averaged out in the structure that is given."]}, "run_times": {"relaxation_and_ground_state": ["The learned potential PET-OMat, first guess at the structure, which DFT may not use (9 atoms): 10 s on 4 vCPUs (AMD EPYC).", "r²SCAN+rVV10 single point, 4 runs (9 atoms): from 14 s (128 k-points, light settings) to 85 s (128 k-points, spin-polarised, light settings) on 4 vCPUs (AMD EPYC), summing to 3.2 min.", "r²SCAN+rVV10 single point, 5 runs (spin-polarised): from 29 s (9 atoms, 128 k-points, light settings) to 2.7 min (18 atoms, 64 k-points, light settings) on 16 vCPUs (AMD EPYC), summing to 7.1 min.", "r²SCAN+rVV10 relaxation, 4 runs (9 atoms, spin-polarised): from 41 s (225 k-points, 6 steps) to 2.0 min (225 k-points, 8 steps) on 16 vCPUs (AMD EPYC), summing to 4.7 min.", "r²SCAN+rVV10 single point, 2 runs (18 atoms, 4×4×4 k-mesh, spin-polarised, light settings): 71 s to 2.8 min each on 16 vCPUs (AMD EPYC).", "r²SCAN+rVV10 single point with band energies (9 atoms, 360 k-points, bands at 160 k-points, spin-polarised): 98 s on 16 vCPUs (AMD EPYC).", "r²SCAN+rVV10 single point with density of states (9 atoms, 64 k-points, 512-point k-mesh for the density of states, spin-polarised): 35 s on 16 vCPUs (AMD EPYC).", "r²SCAN+rVV10+SOC single point with density of states (9 atoms, 64 k-points, 512-point k-mesh for the density of states): 1.7 min on 16 vCPUs (AMD EPYC).", "Together these used 5.5 vCPU-hours."]}}